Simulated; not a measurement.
{"formula": "ZrSnO4", "space_group": "I-4m2", "property": "Mössbauer parameters", "of": {"nucleus": "119Sn"}, "method": {"name": "r²SCAN", "program": "dft", "known_error": "In our tests its isomer shifts missed 27 measured ones by 0.12 mm/s on average, and its splittings were typically a quarter off, and too large for tin(II)."}, "notes": ["The parameters are for atoms at rest. Velocities are for the γ ray of 23.87 keV. The splitting has the sign of eQVzz, for the excited level's tabulated quadrupole moment Q of −132 mb (Stone, IAEA, INDC(NDS)-0833, 2021).", "The isomer shift is against CaSnO₃ or SnO₂, from the density at the nucleus by a straight line that is fitted to the measured shifts of 27 sites. How well it ranks similar crystals hasn't been tested.", "Spin–orbit coupling is left out, which can move the gradients at and beside Sn. In our tests it moved some heavy elements' by next to nothing, and Bi's in Bi₂Se₃ by over half.", "The remaining notes are on the crystal's structure and ground state.", "The gap in r²SCAN is typically 20 to 30% too narrow, by our tests."], "caution": "The crystal's structure or ground state is in some doubt; see the notes after the results.", "values": {"sites": {"Sn": {"isomer_shift_mm_per_s": 0.07, "quadrupole_splitting_mm_per_s": -0.3, "Vzz_1e21_V_per_m2": 3.67, "asymmetry": 0, "Vzz_axis": "along c (towards a neighbouring O)"}}}, "structure": {"cell": {"a": 3.969, "c": 10.718}, "sites": [["Zr", "2a", 0, 0, 0], ["Sn", "2c", 0, 0.5, 0.25], ["O", "4e", 0, 0, 0.2027], ["O", "4f", 0, 0.5, 0.0541]], "relaxed_in": "r²SCAN", "starting_structure": "a calculated one from the Alexandria database"}, "ground_state": {"method": "r²SCAN", "program": "dft", "energy_above_hull_meV_per_atom": 86, "magnetic_order": "none"}, "notes_on_the_results": {"notes": ["By Löwdin's projections, Sn's valence shell holds 0.81 s and 1.43 p electrons, of which the p orbital along the axis of Vzz holds 0.46 electrons, and the two across it 0.48 each on average. These counts move charge from anions to cations, so they compare only between sites with like neighbours, and to about 0.03 electron. In our tests an imbalance of under 0.2 electron followed the gradient poorly. In a few test crystals an s electron was worth about +3.6 mm/s of shift, and a p electron −0.4.", "The remaining notes are on the crystal's structure and ground state.", "Another structure of this formula, one from Alexandria in space group Cmmm, lies 44 meV per atom below the crystal."]}, "run_times": {"this_property": ["r²SCAN single point with electric field gradients (6 atoms, 512 k-points): 4 s on 4 vCPUs (AMD EPYC).", "r²SCAN single point (6 atoms, 512 k-points): 7 s on 4 vCPUs (AMD EPYC).", "Together these used 44 vCPU-seconds."]}}